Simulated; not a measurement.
{"title": "Selective deposition: Hf(OtBu)₄ [tetrakis(tert-butoxo)hafnium] on a layer of the inhibitor AcOH [acetic acid] on bare Cu(111)", "layer": {"each_molecule_binds_by": "AcOH → C₂H₃O₂* + ½ H₂", "molecules_in_the_full_cell": 10, "molecules_per_nm2": 6.7, "note": "The layer is taken as given here, whether or not it would form and last at a process's temperature."}, "notation": "A star marks what is bound to the surface, and an inhibitor's group is written as its formula in square brackets.", "series": [{"series": "Selective deposition: Hf(OtBu)₄ [tetrakis(tert-butoxo)hafnium] on a layer of AcOH [acetic acid] on each surface", "what_changes": "the surface"}, {"series": "Selective deposition: each precursor on a layer of AcOH [acetic acid] on bare Cu(111)", "what_changes": "the precursor"}, {"series": "Selective deposition: Hf(OtBu)₄ [tetrakis(tert-butoxo)hafnium] on a layer of each inhibitor on bare Cu(111)", "what_changes": "the inhibitor"}], "method": {"slab": "The slab was cut from the bulk crystal, with 4 atomic layers. The lowest 2 are held at the bulk's places. Its pattern was then repeated in a wider cell. Learned potentials proposed the layer's packing. For this record DFT relaxed all but the 54 held atoms of the slab's 178 (Cu₁₀₈C₂₀H₃₀O₂₀), in a periodic cell of 13.08 by 13.08 Å at 120° (1.48 nm²) that is 32.5 Å high. Those atoms and that height are the full layer's.", "dft": "Plane-wave PAW DFT, with a cutoff of 540 eV (around which the plane waves fade out), a 2×2 mesh of k-points shifted from Γ by 0.5 and 0.5 of a step, Gaussian smearing of 0.2 eV and a dipole correction. Each gas is one molecule in a box, at the same cutoff. Structures were converged on r²SCAN+rVV10's own forces, to 0.05 eV/Å, or at worst 0.1, unless a doubt says otherwise, by our optimiser, in which a learned potential only chooses the next point. Each energy is then a single point with a search for lower electronic states, magnetic ones included. The values in optB88-vdW and rev-vdW-DF2 are such single points on r²SCAN+rVV10's structures, and not those methods' own minima or saddles.", "search": "The structures were proposed by the potential PET-MAD (PET-MAD-S 1.6, learned from r²SCAN without spin), with D3(BJ) added. For binding, the whole precursor was dropped on the layer from up to 24 starts, and the lowest were briefly annealed with the layer. A reaction's own start counts as bound too, unless the potential's way in to it has a hump that would hinder it. A lower start behind such a hump is noted, or listed as a reaction if it binds by over 1.8 eV. Each search's energies count from the lowest, in DFT, of a few forms of the layer alone, among them any lower one that it had itself made. These reactions were searched, unless a note says otherwise: the sort that is fastest on the clean face and up to two others, at the roomiest places that the layer leaves, and the likeliest of a few sorts of attack on the inhibitor. For each, the precursor was lowered into the layer from up to 24 starts, held with its bonds half made, and annealed. The lowest structures were climbed to saddles, or scanned along those bonds. Where the top was low, the precursor was also drawn back out by stages, to look for a higher point on its way in. DFT then converged the best path's top and its products, but didn't follow the path between them. A saddle has a negative curvature in DFT along the reacting bonds, and may have soft unstable motions besides. Where none was reached, the top is a structure that springs held, without the springs' energy, which can lie above or below the true saddle. Where the way in has a top too, the values are for the one whose free energy at 500 K is estimated to be higher, and each rate takes whichever is higher by its own method and temperature. One search or more was repeated with springs that keep the face's reacting atoms or the attacked inhibitor in place, as its first path had strayed. That can also bar a real path, such as one that pulls an atom out of the face. A second learned potential also annealed some of the best structures, and its structure is used where DFT found that clearly lower. A lower pose or path, or another reaction altogether, may exist.", "states": "All of these are r²SCAN+rVV10's, unless a key names another method. An atom's number is its place in the cell, and a bonded neighbour is any atom within about 1.3 times the sum of the covalent radii, which at a saddle can be a mere contact. Energies count from the surface before the step, with any arriving gas far away. The dipole is the whole cell's, and is positive where its positive end is on top. The room above a site is the mean distance to the inhibitors' nearest heavy atom from points 1.5, 3 and 4.5 Å above it, each counted up to 6 Å. Positions are those of the precursor and the atoms that hold it, with the vacuum along +z.", "rates": "Rates are by transition-state theory, from each named method's energies on r²SCAN+rVV10's structures, with a value for each temperature. The spread is the range of the methods' logarithms. rev-vdW-DF2 and optB88-vdW are close kin, so their agreement shows little. Gases are ideal, with their translation, rigid rotation, symmetry number and spin. Estimated vibrations come from a rule of ours, which turns a gas's rigid motions into soft vibrations and is fitted to calculated ones, so their prefactors are only typical ones. On 919 calculated states, most of them outside that fit, it misses the free energy's thermal part by 12% on average (about 13-fold in a rate at 280 °C), and by far more with bulky ligands, so it's shifted to match a like calculated state where there is one. For a bulky precursor that is bonded or reacting on an insulator's layer, that shift instead comes from fits of ours to how tightly its structure is held, made on about 4,000 calculated states. With each face left out in turn, they miss those states' thermal part by 5% on average (about threefold in a rate at 250 °C). They're less sure in the most crowded states, and at a top that is no saddle. On a conductor's layer the same fits are used, and are less sure, since they were made on insulators. They're corrected there by half of their mean miss on the clean face, for that precursor or else for others. Every site is taken to cover 0.2 nm², to match the calculated one, to ignore its neighbours and to trap each molecule that strikes it while it's empty. Desorption follows from that by detailed balance. “At once” marks a constant over kT/h, about 10¹³ s⁻¹, where this theory fails and no spread is given. A reaction's rate is how fast an unreacted site is converted for good, if that were its only reaction. A product can fall back until its by-product leaves, or until a further step uses it up, which is assumed to take a second. Only the time that a site spends unreacted is counted, so a rate can exceed that step's. An H atom that splits off an arriving molecule on a metal is assumed not to return. The rate includes the wait for a molecule, so it can't exceed the collisions, and methods that all reach that limit may still differ on the barrier. Tunnelling, other conformers and a weakly bound molecule's free gliding are left out, so the spread isn't the whole error. These are single steps on an ideal face, and not rates of growth."}, "known_errors": ["This method's transition states missed our check against measurements: r²SCAN+rVV10 put 18 of 19, mostly of small molecules on silicon and metals, lower against the gas than experiments do, and was off by 0.38 eV on average (76% of their mean size, or 3.7 decades in a rate at 250 °C), and rev-vdW-DF2 by 0.30 eV (59%). A second check judged r²SCAN+rVV10's mean errors by pass marks that we fixed beforehand. Its measurements are mostly of small molecules, and its desorptions mostly of weakly bound ones, near 200 K. The 55 free-energy barriers to desorption from metals were 22% off, mostly too high, which passes, but is no better than guessing one value for all (rev-vdW-DF2 was 30% off, mostly too low, and misses). Without Au and Ag r²SCAN+rVV10's error is 32%, which would miss. The 31 on bare oxides and graphite were 18% off, which passes (rev-vdW-DF2 was 29% off, and misses). The 20 prefactors of desorption were 1.5 decades off, mostly too high, which only just passes, but is no better than guessing one value for all. The 16 free-energy barriers to a first reaction on metals were 26% off, mostly too low, which misses (rev-vdW-DF2 was 26% off, mostly too low, and misses). The 14 free-energy barriers to a layer's decomposition on metals were 51% off, mostly too high, which misses, and is no better than guessing one value for all (rev-vdW-DF2 was 50% off, and misses). The worst was four times too high, in a perfect layer that left its fragments no free site, and 3 more layers gave no value. The 10 chances that a precursor reacts at a collision were 4.2 decades off, too high in 8, which misses, and is no better than guessing one value for all (rev-vdW-DF2 was 4.0 decades off, too high in 8, and misses). About half of those references are our estimates from the dose that saturates a face, whereas the calculation is for its best site. The 12 chances that H₂ or CH₄ reacts at a collision with a metal were 1.6 decades off, too high in 12, which passes (rev-vdW-DF2 was 1.0 decades off, too high in 10, and passes). The 43 full layers' densities were 27% off, which misses. On metals the outcome was right for 42 of 43 molecules that react on heating, and 18 of 27 that leave whole, which misses. Another 5 of its slowest cases hadn't ended. No rate was checked for a precursor of Mo, Ru or Hf, on a native oxide, or for any precursor on a layer.", "The layer is one packing in a small periodic cell, on an ideal slab, and a missing molecule repeats in every cell. A real layer has a range of gaps, and boundaries and dirt, and can spread aside to make room. A co-reactant can also change it, as by hydrolysing a silane's remaining ligands. So these numbers don't say whether a real film grows. No barrier in a layer has been checked against a measurement.", "Forty cases on layers were searched again, from another seed and with twice the effort. In r²SCAN+rVV10, 76 bound states moved by 0.06 eV on average (5% of the binding), and three were lower by 0.2 to 0.9 eV. 126 reactions' tops moved by 0.15 eV (13% of their mean distance from the gas's level): 12 were lower by 0.2 to 1.3 eV, and 14 higher by 0.2 to 1.0. So the fastest rate at 250 °C moved over a hundredfold on 17 of 75 faces. Both searches share their potentials and their rules for sites, and can miss the same path.", "Outside the rates, energies are electronic ones, extrapolated to no smearing, with no zero-point, thermal or entropy terms and no spin–orbit coupling. They hold for this slab and coverage, and the slab's size wasn't varied for this case.", "These are calculated steps on ideal slabs, and no forecast of whether or where a film grows, even where the methods agree. A rule that we built on such steps called 22 of 50 published cases of selective deposition rightly (44%), where always saying “no selectivity” gets 25."], "on_the_full_layer": {"the_layer_alone": {"room_above_the_roomiest_site_Å": 1.8, "work_function_eV": 3.41, "dipole_e_Å": 1.24}, "binding": {"value": {"quantity": "adsorption energy of the whole precursor, which is negative where it binds", "eV": {"r²SCAN+rVV10": -0.68, "optB88-vdW": -0.93, "rev-vdW-DF2": -0.58}, "agreement": "The slab's 3 methods with dispersion agree on the sign, and span 0.35 eV, or 51% of r²SCAN+rVV10's value."}, "held_by": "no bond or hydrogen bond, going by distances", "shortest_distances_Å": {"its H to an inhibitor's C": 2.83}, "height_of_its_Hf_above_the_undisturbed_layer's_highest_heavy_atom_Å": 5.2, "bader_charge_of_the_bound_molecule_e": 0.0}, "reactions": [{"sort": "scission of its Hf–OtBu bond", "equation": "Hf(OtBu)₄ → Hf(OtBu)₃* + OtBu*", "outcome": "Its products didn't keep their bonds as DFT relaxed them."}, {"sort": "scission of one of its C–H bonds", "equation": "Hf(OtBu)₄ → C₁₆H₃₅HfO₄* + H*, by C–H scission", "outcome": "Its products didn't keep their bonds as DFT relaxed them."}, {"sort": "an attack at the O that anchors the inhibitor, with a ligand going to the face's Cu", "equation": "[C₂H₃O₂]* + Hf(OtBu)₄ → OtBu* + [C₂H₃O₂]Hf(OtBu)₃*", "outcome": "Its products didn't keep their bonds as DFT relaxed them."}], "rates": {"celsius": [150, 250, 350], "gas_pressure_Pa": 10, "log10_collisions_with_a_site_per_second": [4.1, 4.0, 4.0], "the_whole_molecule": {"vibrations": "estimated", "entropy_of_adsorption_J_per_mol_K_at_250_C_and_1_bar": -249, "desorption": {"log10_rate_constant_per_second": {"r²SCAN+rVV10": ["at once", "at once", "at once"], "rev-vdW-DF2": ["at once", "at once", "at once"], "optB88-vdW": [11.1, 13.0, "at once"]}}, "log10_share_of_sites_taken_if_it_did_not_react": {"r²SCAN+rVV10": [-9.9, -11.3, -12.2], "rev-vdW-DF2": [-11.2, -12.3, -13.1], "optB88-vdW": [-7.0, -8.9, -10.2], "spread": [4.2, 3.4, 2.9]}}}, "notes_on_the_results": {"doubts": ["No reaction with lasting products was found, which doesn't show that there is none."]}}, "on_the_layer_with_one_molecule_missing": {"the_layer_alone": {"room_above_the_roomiest_site_Å": 2.8, "work_function_eV": 3.36, "dipole_e_Å": 1.28}, "binding": {"value": {"quantity": "adsorption energy of the whole precursor, which is negative where it binds", "eV": {"r²SCAN+rVV10": -0.83, "optB88-vdW": -1.09, "rev-vdW-DF2": -0.63}, "agreement": "The slab's 3 methods with dispersion agree on the sign, and span 0.46 eV, or 55% of r²SCAN+rVV10's value."}, "held_by": "no bond or hydrogen bond, going by distances", "shortest_distances_Å": {"its H to an inhibitor's O": 2.4}, "height_of_its_Hf_above_the_undisturbed_layer's_highest_heavy_atom_Å": 3.4, "bader_charge_of_the_bound_molecule_e": 0.01}, "reactions": [{"sort": "scission of its Hf–OtBu bond", "equation": "Hf(OtBu)₄ → Hf(OtBu)₃* + OtBu*", "outcome": "Its products didn't keep their bonds as DFT relaxed them."}, {"sort": "scission of one of its C–H bonds", "equation": "Hf(OtBu)₄ → C₁₆H₃₅HfO₄* + H*, by C–H scission"}, {"sort": "an attack at the O that anchors the inhibitor, with a ligand going to the face's Cu", "equation": "[C₂H₃O₂]* + Hf(OtBu)₄ → OtBu* + [C₂H₃O₂]Hf(OtBu)₃*", "outcome": "Its products didn't keep their bonds as DFT relaxed them."}], "rates": {"celsius": [150, 250, 350], "gas_pressure_Pa": 10, "log10_collisions_with_a_site_per_second": [4.1, 4.0, 4.0], "the_whole_molecule": {"vibrations": "estimated", "entropy_of_adsorption_J_per_mol_K_at_250_C_and_1_bar": -249, "desorption": {"log10_rate_constant_per_second": {"r²SCAN+rVV10": [12.3, "at once", "at once"], "rev-vdW-DF2": ["at once", "at once", "at once"], "optB88-vdW": [9.1, 11.4, 12.9]}}, "log10_share_of_sites_taken_if_it_did_not_react": {"r²SCAN+rVV10": [-8.2, -9.9, -11.0], "rev-vdW-DF2": [-10.6, -11.8, -12.7], "optB88-vdW": [-5.0, -7.4, -8.9], "spread": [5.6, 4.4, 3.8]}}, "reactions": [{"equation": "Hf(OtBu)₄ → C₁₆H₃₅HfO₄* + H*, by C–H scission"}]}}, "run_times": ["annealing of the layer with the learned potential PET-MAD and D3(BJ), 2 runs (171 to 178 atoms): 677 to 1,304 s each on 16 vCPUs (AMD EPYC).", "search for the precursor's poses on the layer with the learned potential PET-MAD and D3(BJ), 2 runs (228 to 235 atoms): 1,246 to 1,247 s each on 16 vCPUs (AMD EPYC).", "search for the precursor's reaction in the layer with the learned potential PET-MAD and D3(BJ), 7 runs (228 to 235 atoms): 4,130 to 5,522 s each on 16 vCPUs (AMD EPYC, Intel Xeon).", "r²SCAN+rVV10 relaxation of a molecule in the DFT code, with the learned potential PET-MAD choosing the steps (57 atoms): 172 s on 16 vCPUs (AMD EPYC).", "r²SCAN+rVV10 single point of a molecule in the DFT code, with a search for lower electronic states (57 atoms): 72 s on 16 vCPUs (AMD EPYC).", "r²SCAN+rVV10 relaxation, with the learned potential PET-MAD choosing the steps, 14 runs (171 to 235 atoms): 133 to 2,861 s each on 16 vCPUs (AMD EPYC, Intel Xeon).", "anneals by molecular dynamics, and relaxations with a learned potential, and not DFT, 4 runs (228 to 235 atoms): 65 to 311 s each on one shared H100.", "r²SCAN+rVV10 single point, with a search for lower electronic states, 4 runs (171 to 235 atoms): 1,456 to 5,386 s each on 16 vCPUs (AMD EPYC, Intel Xeon).", "rev-vdW-DF2 single point, with a search for lower electronic states, 2 runs (171 to 178 atoms): 874 to 3,215 s each on 16 vCPUs (AMD EPYC, Intel Xeon).", "optB88-vdW single point, with a search for lower electronic states, 2 runs (171 to 178 atoms): 1,499 to 2,363 s each on 16 vCPUs (Intel Xeon).", "rev-vdW-DF2 single point of a molecule in the DFT code, with a search for lower electronic states (57 atoms): 38 s on 16 vCPUs (AMD EPYC).", "optB88-vdW single point of a molecule in the DFT code, with a search for lower electronic states (57 atoms): 37 s on 16 vCPUs (AMD EPYC).", "a run of the DFT code that needed more memory, 10 runs (228 to 235 atoms): 449 to 4,150 s each on 16 vCPUs (AMD EPYC, Intel Xeon).", "rev-vdW-DF2 single point, with a search for lower electronic states, 4 runs (228 to 235 atoms): 573 to 1,486 s each on 32 vCPUs (AMD EPYC, Intel Xeon).", "optB88-vdW single point, with a search for lower electronic states, 4 runs (228 to 235 atoms): 673 to 2,801 s each on 32 vCPUs (AMD EPYC, Intel Xeon).", "r²SCAN+rVV10 single point, with a search for lower electronic states, 2 runs (228 atoms): 1,130 to 1,417 s each on 32 vCPUs (AMD EPYC, Intel Xeon).", "r²SCAN+rVV10 search for a saddle in the DFT code, with the learned potential PET-MAD choosing the steps, 2 runs (228 atoms): 941 to 1,027 s each on 16 vCPUs (AMD EPYC)."]}